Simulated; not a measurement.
{"formula": "TaCrSi", "space_group": "P-62m", "property": "magnetic ground state among collinear orders", "method": {"name": "r²SCAN", "program": "dft", "known_error": "On metals of V to Ni other than oxides and halides in our tests, it told rightly whether a magnet has a net moment or is an antiferromagnet in 82 of 96, made strong magnets' net moments 14% too large on average, and gave moments to 13 of 22 that have no magnetic order. Its competing phases and elements may have used any of our builds. Put on one zero, their energies agreed within 0.13 meV per atom in nine of ten, but about one magnetic run in fifty ended in another state."}, "notes": ["The values leave out spin–orbit coupling.", "r²SCAN puts the magnetic metals Cr, Fe and Co too low in energy beside many of their compounds, so one that has been made can seem unstable, most of all where that element is among its competing phases."], "caution": "Some of these results are doubtful; see the notes after them.", "values": {"magnetic_order": "none", "kind_of_order_is_decided_in_this_method": true, "net_moment_μB_per_formula_unit": 0.0}, "structure": {"cell": {"a": 6.607, "c": 3.27}, "sites": [["Ta", "3f", 0.4031, 0, 0], ["Cr", "3g", 0.7447, 0, 0.5], ["Si", "1a", 0, 0, 0], ["Si", "2d", "1/3", "2/3", 0.5]], "relaxed_in": "r²SCAN", "starting_structure": "a calculated one from the Open Quantum Materials Database"}, "ground_state": {"method": "r²SCAN", "program": "dft", "energy_above_hull_meV_per_atom": 11}, "notes_on_the_results": {"notes": ["The crystal lies 11 meV per atom above another structure of this formula, one from our own calculations in space group Pnma.", "This is the lowest state found from 15 collinear starts. With the two compared states relaxed and with the full k-points, this state lies 62 meV per Cr below parallel spins."]}}